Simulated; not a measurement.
{"material": "Fm-3m Ag(111) on P6/mmm YSi₂(10-11)", "family": "joints between two conductors", "design": {"substrate": "YSi2 P6/mmm", "film": "Ag", "fit": 1}, "method": "One abrupt interface between two stoichiometric slabs in vacuum, at 0 K, with the film strained to the substrate. Indices are on the axes of each space group's standard setting. Each crystal was relaxed beforehand in r²SCAN+rVV10 in VASP. The learned potential PET-MAD ranked its faces and endings, and with D3 chose the arrangement, and but for magnetic metals and some other magnets set the film's thinning and inner displacements and each slab's far face, which DFT holds as they are. r²SCAN+rVV10 in our DFT code (PAW, 480 eV, dipole correction) relaxed up to 6 Å on each side of the interface, and the same atoms of each slab alone, for up to three pairs of endings. The values are those of the pair with the highest work of separation less the cost of its two cuts, which is the potential's less what the bare slabs gain in DFT.", "check_against_measurements": {"summary": "The works were compared with published values for 30 pairs. The 6 pairs of solid elements, whose values rest on estimated surface energies, were 0.27 J/m² off (root mean square), but the 24 of a metal on a carbide, nitride or boride, mostly measured as liquid drops and then raised by 28% (the median by which the solid metals' calculated surface energies exceed their liquids' measured surface tensions), were 1.3 J/m² too high on average, and their differences hardly beat predicting none (1.15 against 1.26 J/m²). The work functions of 41 faces, nearly all of elements, were 0.31 eV off, and 0.11 eV too low on average. Works between other compounds, and the distance, are unchecked. About a fifth of the library was added after this comparison: most of its magnets, ordered alloys and semimetals, every crystal of over 24 atoms, and those with Pr, Nd or a noble gas.", "properties": {"work of separation": {"bar": "missed, with an error in a change of 1.18 J/m², against a bar of 0.45 and 1.44 for predicting no change", "least_change_taken_as_resolved": "1.45 J/m²"}, "contact potential": {"bar": "missed, with an error in a change of 0.41 eV, against a bar of 0.30 and 0.82 for predicting no change", "least_change_taken_as_resolved": "0.45 eV"}}}, "warnings": ["Nothing tests how far the two crystals would react in time, or whether this interface could be grown. Other faces, endings or oxygen contents can give very different values."], "substrate": {"formula": "YSi2", "space_group": "P6/mmm", "lattice_lengths_A": [4.067, 4.067, 3.975], "face": "(10-11)", "cells_in_the_ending": 1, "outer_planes_before_relaxing": "Si, Y at 0.4 Å, Si at 0.9 Å, Si at 2.6 Å", "on_the_relaxed_bare_face": "each element's outermost atom lies at a depth of 0.0 Å for Si and 0.7 Å for Y", "bare_work_function_eV": 4.09}, "film": {"formula": "Ag", "space_group": "Fm-3m", "lattice_lengths_A": [4.083, 4.083, 4.083], "face": "(111)", "cells_in_the_ending": 1, "outer_planes_before_relaxing": "Ag, Ag at 2.4 Å", "note": "The lattice lengths are the unstrained crystal's, and the bare levels the strained film's.", "bare_work_function_eV": 4.58}, "fit": "12 cells of Ag(111) on 4 of YSi₂(10-11), with [10-1] along [11-2-3], in 86.4 Å² and 120 atoms; the film is strained by +1.3% and −1.6% in the plane and +0.3% along its normal", "values": {"work_of_separation_J_per_m2": 1.66, "shortest_distance_across_A": 2.46, "contact_potential_eV": 0.49}, "standard_errors": {}, "definitions": {"work_of_separation_J_per_m2": "The energy to part the interface into two relaxed slabs, with the film still strained.", "shortest_distance_across_A": "The shortest distance between an atom of the substrate and one of the film.", "contact_potential_eV": "The film's work function less the substrate's, on the bare faces that join."}, "search": ["the learned potential PET-MAD, with D3's dispersion, relaxed 32 placings, and has a work of separation of 1.81 J/m² for this one", "YSi₂ ends, before relaxing and in one cell of its face, in Si, Y at 0.4 Å, Si at 0.9 Å, Si at 2.6 Å"], "other_endings": [], "bonding": "shortest distance across 2.46 Å (Ag–Si, the film's atom first); contacts within 1.17 times their covalent radii and 0.7 Å of both atoms' shortest: Ag–Si 16.2 per nm² at 2.46–2.98 Å, Ag–Y 10.4 per nm² at 3.06–3.42 Å", "structure": {"cell_A": [[-2.033, 5.311, 0.0], [-14.233, -5.311, 0.0], [0.0, 0.0, 38.4]], "symbols": "Si Y Si Si Y Si Si Y Si Si Y Si Si Y Si Si Y Si Si Y Si Si Y Si Si Y Si Si Y Si Si Y Si Si Y Si Si Y Si Si Y Si Si Y Si Si Y Si Si Y Si Si Y Si Si Y Si Si Y Si Ag Ag Ag Ag Ag Ag Ag Ag Ag Ag Ag Ag Ag Ag Ag Ag Ag Ag Ag Ag Ag Ag Ag Ag Ag Ag Ag Ag Ag Ag Ag Ag Ag Ag Ag Ag Ag Ag Ag Ag Ag Ag Ag Ag Ag Ag Ag Ag Ag Ag Ag Ag Ag Ag Ag Ag Ag Ag Ag Ag", "substrate_atoms": 60, "positions_from_the_learned_potential_A": [[-8.13, -1.77, 7.67], [-8.14, 1.39, 8.38], [-6.1, -0.86, 8.49], [-10.17, 0.49, 10.44], [-8.13, -1.72, 10.86], [-8.13, 1.32, 11.29], [-8.13, 2.91, 13.03], [-10.17, 0.64, 13.47], [-8.13, -1.63, 13.91], [-8.15, 0.0, 15.63], [-6.13, -2.26, 16.1], [-10.18, 0.83, 16.52], [-8.18, -3.04, 18.38], [-12.19, -0.07, 18.58], [-6.15, -2.05, 19.28], [-6.1, 3.54, 7.67], [-4.07, 1.39, 8.38], [-4.06, 4.45, 8.49], [-6.1, 0.49, 10.44], [-6.1, 3.59, 10.86], [-4.06, 1.32, 11.29], [-4.07, 2.91, 13.03], [-6.1, 0.64, 13.47], [-6.1, 3.68, 13.91], [-4.09, -0.03, 15.63], [-4.07, 2.99, 16.09], [-6.12, 0.81, 16.51], [-6.16, 2.26, 18.37], [-8.18, 0.04, 18.58], [-4.06, 3.04, 19.19], [-2.03, 3.54, 7.67], [-14.24, -3.92, 8.38], [-14.23, -0.86, 8.49], [-2.03, 0.49, 10.44], [-2.03, 3.59, 10.86], [-14.23, -3.99, 11.29], [-14.23, -2.4, 13.03], [-2.03, 0.64, 13.47], [-2.03, 3.68, 13.91], [-16.24, -0.06, 15.65], [-14.2, -2.34, 16.09], [-2.02, 0.72, 16.47], [-2.01, 2.13, 18.32], [-4.07, -0.04, 18.55], [-14.19, -2.36, 19.24], [-12.2, -1.77, 7.67], [-12.21, 1.39, 8.38], [-10.16, -0.86, 8.49], [-14.23, 0.49, 10.44], [-12.2, -1.72, 10.86], [-12.2, 1.32, 11.29], [-10.17, -2.4, 13.03], [-14.23, 0.64, 13.47], [-12.2, -1.63, 13.91], [-12.18, -0.03, 15.63], [-10.17, -2.28, 16.11], [-14.21, 0.75, 16.5], [-12.14, -3.18, 18.41], [-1.98, 5.15, 18.58], [-10.21, -2.09, 19.25], [-11.56, 0.95, 30.73], [-13.12, 0.38, 28.37], [-10.78, -3.29, 26.02], [-11.42, 0.92, 23.65], [-13.08, 0.61, 21.37], [-8.68, 0.51, 30.73], [-10.24, -0.06, 28.37], [-9.93, 1.58, 26.02], [-8.58, 0.46, 23.67], [-10.04, -0.18, 21.19], [-10.55, -1.7, 30.73], [-12.11, -2.28, 28.37], [-11.8, -0.64, 26.02], [-10.43, -1.73, 23.64], [-12.08, -2.06, 21.27], [-7.66, -2.15, 30.73], [-9.23, -2.72, 28.37], [-8.92, -1.08, 26.02], [-7.54, -2.18, 23.69], [-8.97, -2.85, 21.3], [-6.82, 2.72, 30.73], [-8.38, 2.15, 28.37], [-6.04, -1.52, 26.02], [-6.71, 2.75, 23.68], [-8.18, 1.93, 21.38], [-3.94, 2.28, 30.73], [-5.5, 1.71, 28.37], [-5.19, 3.35, 26.02], [-3.89, 2.39, 23.59], [-5.37, 1.66, 21.12], [-5.8, 0.07, 30.73], [-7.36, -0.51, 28.37], [-7.05, 1.14, 26.02], [-5.7, 0.13, 23.66], [-7.12, -0.66, 21.33], [-2.92, -0.38, 30.73], [-4.48, -0.95, 28.37], [-4.17, 0.69, 26.02], [-2.85, -0.24, 23.67], [-4.33, -0.99, 21.38], [-2.07, 4.49, 30.73], [-3.63, 3.92, 28.37], [-1.29, 0.25, 26.02], [-2.04, 4.65, 23.69], [-3.55, 4.2, 21.32], [-13.43, -1.26, 30.73], [-14.99, -1.83, 28.37], [-14.68, -0.19, 26.02], [-13.35, -1.18, 23.69], [-14.97, -1.46, 21.38], [-1.06, 1.84, 30.73], [-2.62, 1.26, 28.37], [-2.31, 2.91, 26.02], [-1.05, 1.99, 23.65], [-2.56, 1.48, 21.09], [-12.41, -3.92, 30.73], [-13.97, -4.49, 28.37], [-13.66, -2.85, 26.02], [-12.36, -3.82, 23.68], [-13.96, -4.15, 21.32]], "relaxed_positions_A": [[-8.13, -1.77, 7.67], [-8.14, 1.39, 8.38], [-6.1, -0.86, 8.49], [-10.17, 0.49, 10.44], [-8.13, -1.72, 10.86], [-8.13, 1.32, 11.29], [-8.13, 2.91, 13.03], [-10.17, 0.64, 13.47], [-8.13, -1.63, 13.91], [-8.17, -0.03, 15.67], [-6.14, -2.3, 16.08], [-10.19, 0.82, 16.54], [-8.19, -3.04, 18.41], [-12.2, -0.03, 18.6], [-6.16, -2.09, 19.35], [-6.1, 3.54, 7.67], [-4.07, 1.39, 8.38], [-4.06, 4.45, 8.49], [-6.1, 0.49, 10.44], [-6.1, 3.59, 10.86], [-4.06, 1.32, 11.29], [-4.07, 2.91, 13.03], [-6.1, 0.64, 13.47], [-6.1, 3.68, 13.91], [-4.12, -0.06, 15.66], [-4.08, 2.95, 16.07], [-6.14, 0.79, 16.53], [-6.18, 2.23, 18.42], [-8.2, 0.05, 18.6], [-4.08, 3.02, 19.24], [-2.03, 3.54, 7.67], [-14.24, -3.92, 8.38], [-14.23, -0.86, 8.49], [-2.03, 0.49, 10.44], [-2.03, 3.59, 10.86], [-14.23, -3.99, 11.29], [-14.23, -2.4, 13.03], [-2.03, 0.64, 13.47], [-2.03, 3.68, 13.91], [-16.25, -0.09, 15.68], [-14.22, -2.36, 16.08], [-2.04, 0.7, 16.48], [-2.04, 2.12, 18.34], [-4.08, -0.05, 18.56], [-14.22, -2.39, 19.3], [-12.2, -1.77, 7.67], [-12.21, 1.39, 8.38], [-10.16, -0.86, 8.49], [-14.23, 0.49, 10.44], [-12.2, -1.72, 10.86], [-12.2, 1.32, 11.29], [-10.17, -2.4, 13.03], [-14.23, 0.64, 13.47], [-12.2, -1.63, 13.91], [-12.19, -0.05, 15.66], [-10.19, -2.3, 16.09], [-14.22, 0.73, 16.53], [-12.18, -3.13, 18.4], [-2.02, 5.18, 18.6], [-10.23, -2.11, 19.3], [-11.58, 0.94, 30.8], [-13.14, 0.37, 28.44], [-10.8, -3.3, 26.09], [-11.43, 0.91, 23.73], [-13.09, 0.59, 21.47], [-8.7, 0.5, 30.8], [-10.26, -0.07, 28.44], [-9.95, 1.57, 26.09], [-8.59, 0.44, 23.74], [-10.06, -0.22, 21.26], [-10.56, -1.71, 30.8], [-12.12, -2.29, 28.44], [-11.82, -0.65, 26.09], [-10.45, -1.75, 23.72], [-12.1, -2.08, 21.35], [-7.68, -2.16, 30.8], [-9.24, -2.73, 28.44], [-8.93, -1.09, 26.09], [-7.56, -2.2, 23.76], [-8.98, -2.88, 21.36], [-6.84, 2.71, 30.8], [-8.4, 2.14, 28.44], [-6.05, -1.53, 26.09], [-6.73, 2.75, 23.76], [-8.2, 1.91, 21.47], [-3.95, 2.27, 30.8], [-5.52, 1.7, 28.44], [-5.21, 3.34, 26.09], [-3.9, 2.39, 23.65], [-5.39, 1.65, 21.19], [-5.82, 0.06, 30.8], [-7.38, -0.52, 28.44], [-7.07, 1.12, 26.09], [-5.72, 0.12, 23.74], [-7.14, -0.68, 21.41], [-2.94, -0.39, 30.8], [-4.5, -0.96, 28.44], [-4.19, 0.68, 26.09], [-2.87, -0.24, 23.73], [-4.36, -0.99, 21.46], [-2.09, 4.48, 30.8], [-3.65, 3.91, 28.44], [-1.31, 0.24, 26.09], [-2.06, 4.64, 23.75], [-3.58, 4.21, 21.36], [-13.44, -1.27, 30.8], [-15.0, -1.84, 28.44], [-14.7, -0.2, 26.09], [-13.36, -1.2, 23.77], [-14.99, -1.45, 21.44], [-1.07, 1.83, 30.8], [-2.63, 1.25, 28.44], [-2.33, 2.89, 26.09], [-1.08, 1.98, 23.73], [-2.58, 1.49, 21.13], [-12.43, -3.93, 30.8], [-13.99, -4.5, 28.44], [-13.68, -2.86, 26.09], [-12.38, -3.84, 23.77], [-13.98, -4.16, 21.41]], "largest_force_eV_per_A": 0.02}, "run_times": ["structure search with the learned potential PET-MAD and D3 (120 atoms): 165 s on 16 vCPUs (AMD EPYC).", "r²SCAN+rVV10 relaxation of a slab in our DFT code, 3 runs (60 to 120 atoms): 61 to 523 s each on 16 vCPUs (AMD EPYC).", "r²SCAN+rVV10 single point of a slab in our DFT code, 3 runs (60 to 120 atoms): 43 to 200 s each on 16 vCPUs (AMD EPYC, Intel Xeon)."]}